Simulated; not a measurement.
{"formula": "Zr6Cu5Al", "space_group": "Immm", "property": "Bader charges", "method": {"name": "r²SCAN, with Bader's analysis of the density", "program": "our DFT code", "known_error": "In our tests on over 100 crystals, our DFT code's and VASP's mean charges of an element differed by 0.01 e in the median, and by about 0.3 e at most, in perchlorates, where our DFT code's match a calculation with all the electrons."}, "notes": ["Sites are numbered by element in the order of the structure's list, and are given only where an element's atoms differ by 0.05 e or more.", "A Bader charge is not an oxidation state: in a salt it's usually smaller, and in an alloy it also counts how the atoms share the space.", "Our own script averages the atoms' charges, and gives any maximum of the density on a bond between two like atoms of a non-metal or metalloid to those atoms.", "Electrons between the atoms, as in an electride, count as an atom's unless the density has a maximum there.", "The remaining notes are on the crystal's structure and ground state.", "r²SCAN can give a metal moments that are too large, or that the real one lacks, and can choose the wrong order."], "structure": {"cell": {"a": 4.626, "b": 6.606, "c": 13.908}, "sites": [["Zr", "4g", 0, 0.2401, 0], ["Zr", "8l", 0, 0.2542, 0.3284], ["Cu", "2b", 0, 0.5, 0.5], ["Cu", "4i", 0, 0, 0.1628], ["Cu", "4j", 0.5, 0, 0.3448], ["Al", "2c", 0.5, 0.5, 0]], "relaxed_in": "r²SCAN", "starting_structure": "a calculated one from the Alexandria database"}, "values": {"mean_charges_e": {"Zr": 1.2, "Cu": -1.26, "Al": -0.93}, "charges_of_unlike_sites_e": {"Cu1": -1.16, "Cu2": -1.33, "Cu3": -1.24}, "mean_basin_volumes_Å3": {"Zr": 16.1, "Cu": 19.1, "Al": 20.5}}, "ground_state": {"method": "r²SCAN", "program": "our DFT code", "energy_above_hull_meV_per_atom": 75, "magnetic_order": "ferromagnetic"}, "repeats": [{"of": "Bader's analysis", "report": ["The program critic2 divided VASP's r²SCAN density of our DFT code's structure among the atoms by Bader's method.", "Bader charges, in e, as each element's mean: Zr +1.19, Cu −1.24 and Al −0.94.", "Where an element's atoms differ, their charges by site are: Cu1 −1.13, Cu2 −1.31 and Cu3 −1.21."]}], "run_times": {"this_property": ["Our DFT code, r²SCAN single point with Bader charges (12 atoms, 432 k-points, spin-polarised): 68 s on 16 vCPUs (Intel Xeon)."]}}